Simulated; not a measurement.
{"formula": "Cu2AlBSe4", "space_group": "I-4", "property": "point defect", "of": {"defect": "N on Se's site"}, "method": {"name": "r²SCAN supercell at one k-point, searched from several starting structures in PBEsol, corrected for its size, and set against HSE06's band edges", "program": "VASP 6.6.1, with our DFT code for the band edges and the permittivity, and pydefect 0.10.1 for the correction", "known_error": "Twenty-four acceptors' levels were 0.26 eV from measured ones on average, and mostly too deep; formation energies were 0.5 eV off for Schottky and Frenkel pairs, nearly all in halides, and a like calculation of neutral oxygen vacancies was 0.8 eV off."}, "notes": ["Charges from +1 to −1 were calculated, in a supercell of 48 atoms whose images lie 10.0 Å apart. There, at one mean-value k-point, away from Γ, VASP relaxed eight defect structures with PBEsol, and then, with r²SCAN, the best at each charge that the defect held. A relaxation stops, often at its first step in the second functional, once it is predicted to gain under 4 meV more in the first or 8 meV in the second, and that gain is counted. One that runs out of steps may have up to 50 meV left. The size correction (after Kumagai and Oba) uses a static permittivity of 9.5.", "N₂ is taken as no richer than at 1000 K and 1 bar, and all else is at 0 K.", "The remaining notes are on the crystal's structure and ground state.", "r²SCAN puts Cu's and Ag's filled d levels too high, so such a compound's gap is typically 0.6 to 1.1 eV too narrow, and can close."], "caution": "Some of these results are doubtful; see the notes after them.", "values": {"host_band_gap_eV": 2.64, "stable_charges": [0, -1], "transition_levels": [{"charges": "0/-1", "above_valence_band_eV": 0.1, "below_conduction_band_eV": 2.54, "kind": "shallow acceptor"}], "formation_energy_with_fermi_level_at_valence_band_top_eV": {"0": 3.57, "-1": 3.67}, "formation_energy_with_fermi_level_in_mid_gap_eV": 2.35, "growth_for_these_energies": {"favours_the_defect": "most", "chemical_potentials_from_elements_at_0_K_eV": {"N": -2.39, "Se": -0.11}, "in_equilibrium_with": ["the phases into which the crystal would decompose, in its place", "solid BSe from our own calculations", "solid BN from the Materials Project"]}}, "structure": {"cell": {"a": 5.424, "c": 10.442}, "sites": [["Cu", "2a", 0, 0, 0], ["Cu", "2c", 0, 0.5, 0.25], ["Al", "2b", 0, 0, 0.5], ["B", "2d", 0, 0.5, 0.75], ["Se", "8g", 0.222, 0.2754, 0.8645]], "relaxed_in": "r²SCAN", "starting_structure": "a calculated one from the Open Quantum Materials Database"}, "ground_state": {"method": "r²SCAN", "program": "our DFT code", "energy_above_hull_meV_per_atom": 35, "magnetic_order": "none"}, "notes_on_the_results": {"notes": ["Aligned by the mean electrostatic potential, HSE06's valence-band top lies 0.63 eV below r²SCAN's, and its conduction-band bottom 0.16 eV above r²SCAN's, whose gap is 1.84 eV with the supercell's settings. Unless it is said below, a deep level stays put while those edges move, so its depth changes by that edge's shift.", "The level (0/−1) is shallow: no deeper state of its hole was found by a search that began in PBEsol, and a hydrogen-like model with a calculated band mass of 0.65 free-electron masses binds it by roughly 0.099 eV.", "At a charge of −1, it has 1 B at 1.45 Å, 1 Al at 1.86 Å and 2 Cu at 1.99 to 2.02 Å, where Se had 1 B at 2.09 Å, 2 Cu at 2.38 to 2.44 Å and 1 Al at 2.40 Å, and lies 0.4 Å off the site, and 2 Cu atoms have moved 0.7 Å towards the defect's site.", "These energies put the crystal 35 meV per atom above its competing phases of other formulas, so it is taken as level with them, which narrows the chemical potentials' range or fixes them.", "Only the nearest neighbours are listed, so longer bonds may be left out. HSE06 often makes so wide a gap too narrow, by a few tenths of an eV or, in the widest, by over 2 eV, so levels may lie further from one edge or both than is given, and one just inside the true gap may be missed. The edges' error also passes into the formation energies of charged states, and of those with a shallow or localised carrier."]}, "run_times": {"this_property": ["Our DFT code, r²SCAN single point (8 atoms, 75 k-points): 7 s on 4 vCPUs (AMD EPYC).", "Our DFT code, HSE06 single point with band energies (8 atoms, 75 k-points, bands at 3 k-points): 53 s on 16 vCPUs (AMD EPYC).", "Our DFT code, r²SCAN single point with band energies (8 atoms, 128 k-points, bands at 4 k-points): 8 s on 4 vCPUs (AMD EPYC).", "Our DFT code, r²SCAN DFPT Γ-point phonons, permittivity and Born charges with their ground state (8 atoms, 5×5×5 k-mesh, further k-points of its own for the field's response): 35 s on 16 vCPUs (AMD EPYC).", "pydefect, finite-size charge corrections, 7 runs: 2 s each on 4 vCPUs (AMD EPYC), summing to 14 s.", "Its runs, timed or not, include those on the perfect crystal, and any on an element, but not those behind its hull of competing phases."]}}